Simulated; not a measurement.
{"formula": "Ba2Ca2SbAsO", "space_group": "I4mm", "property": "effective masses", "method": {"name": "r²SCAN+rVV10 without spin–orbit coupling or phonons, as the bare bands' conductivity masses, averaged over each edge's carriers at 300 K", "program": "The DFT code and BoltzTraP2 26.3.1", "known_error": "In our tests against HSE06 with spin–orbit coupling, r²SCAN's mean masses were 8% off for the electrons of 12 semiconductors and 13% off for the holes of nine, which were mostly too light."}, "notes": ["A carrier's mass is the harmonic mean over directions.", "The distance to the next band is the least at one k-point, among the states within 0.1 eV of the edge.", "Spin–orbit coupling on its heavy atoms can change the masses markedly.", "Coordinates of k are in the reciprocal axes of the conventional cell.", "The remaining notes are on the crystal's structure and ground state.", "Without spin–orbit coupling, a narrow gap in r²SCAN+rVV10 of a compound of Sb, Te, Hg or Tl can be too wide as well as too narrow.", "With spin–orbit coupling a gap in r²SCAN+rVV10 is usually too narrow, so it needn't be nearer the real one than the gap without."], "structure": {"cell": {"a": 4.783, "c": 17.33}, "sites": [["Ba", "2a", 0, 0, 0], ["Ba", "2a", 0, 0, 0.3365], ["Ca", "4b", 0, 0.5, 0.1602], ["Sb", "2a", 0, 0, 0.7908], ["As", "2a", 0, 0, 0.5398], ["O", "2a", 0, 0, 0.1581]], "relaxed_in": "r²SCAN+rVV10", "starting_structure": "a calculated one from the Open Quantum Materials Database"}, "values": {"electron_mass_mₑ": 0.23, "electron_masses_by_direction_mₑ": {"in the ab plane": 0.16, "along c": 1.2}, "electron_density_of_states_mass_mₑ": 0.3, "effective_density_of_conduction_states_at_300_K_per_cm3": 4.1e+18, "conduction_bottom_at": "zone-boundary point k = (0, 0, 1)", "distance_to_the_next_conduction_band_eV": 1.03, "hole_mass_mₑ": 0.3, "hole_masses_by_direction_mₑ": {"in the ab plane": 0.21, "along c": 2.1}, "hole_density_of_states_mass_mₑ": 0.79, "effective_density_of_valence_states_at_300_K_per_cm3": 1.8e+19, "valence_top_at": "zone-boundary point k = (0, 0, 1)", "distance_to_the_next_valence_band_eV": 0.0}, "ground_state": {"method": "r²SCAN+rVV10", "program": "dft", "energy_above_hull_meV_per_atom": 8, "magnetic_order": "none"}, "notes_on_the_results": {"notes": ["Two bands meet at the valence top."]}, "run_times": {"this_property": ["r²SCAN+rVV10 single point with band energies, 4 runs (7 atoms, 147 k-points): from 14 s (bands at 1 k-point) to 25 s (bands at 84 k-points) on 4 vCPUs (AMD EPYC), summing to 75 s.", "r²SCAN+rVV10 single point with band energies, 3 runs (7 atoms, 147 k-points): from 13 s to 18 s (both of those: bands at 320 k-points) on 16 vCPUs (AMD EPYC), summing to 46 s.", "BoltzTraP2, band interpolation and Boltzmann transport (7 atoms, 4 bands, 355 irreducible k-points): 9 s on 4 vCPUs (AMD EPYC).", "Together these used 18 vCPU-minutes."]}}